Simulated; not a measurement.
{"formula": "La2CoRhO6", "space_group": "C2/m", "property": "magnetic ground state among collinear orders", "method": {"name": "r²SCAN+U (U = 2.3 eV on Co)", "program": "dft", "known_error": "On oxides and halides with a U in our tests, it told rightly whether a magnet has a net moment or is an antiferromagnet in 158 of 184, missed measured ordered moments by 0.3 μB on average, and gave an order to 10 of 11 that really have none. Its competing phases and elements may have used any of our builds. Put on one zero, their energies agreed within 0.13 meV per atom in nine of ten, but about one magnetic run in fifty ended in another state."}, "notes": ["The moments are spins alone, and a site's is that within a sphere whose radius is about 0.4 of its atom's shortest bond. That holds only a third to three quarters of a 4d or 5d ion's spin.", "A label such as O2 counts that element's sites, in the structure's order.", "With a U, an order of the d orbitals can distort a crystal far more than it really does."], "caution": "Some of these results are doubtful; see the notes after them.", "values": {"magnetic_order": "ferromagnetic", "kind_of_order_is_decided_in_this_method": false, "net_moment_μB_per_formula_unit": 4.0, "magnetisation_T": 0.38, "site_moments_μB": {"Co": 2.62, "Rh": 0.57, "O2": 0.1, "O1": 0.04}, "spin_polarisation_at_fermi_level_percent": -98, "whole_band_gap_of_the_insulating_spin_eV": 2.08, "list_of_orders_from_another_structure_or_filling": [{"order": "spins opposed in half of the Co–Rh pairs at 3.95 Å and all of the Co–Co pairs at 5.51 Å", "energy_meV_per_magnetic_atom": -8.7}, {"order": "spins opposed in 1/3 of the Co–Rh pairs at 3.95 Å and 1/3 of the Co–Co pairs at 5.51 Å", "energy_meV_per_magnetic_atom": -3.6}, {"order": "parallel spins", "energy_meV_per_magnetic_atom": 0}, {"order": "Co opposed to Rh (spins opposed in all of the Co–Rh pairs at 3.95 Å and none of the Co–Co pairs at 5.51 Å) (0.4 μB on Rh)", "energy_meV_per_magnetic_atom": 8.3}]}, "structure": {"cell": {"a": 9.662, "b": 5.517, "c": 5.629, "beta": 124.7}, "sites": [["La", "4i", 0.2484, 0, 0.7396], ["Co", "2a", 0, 0, 0], ["Rh", "2d", 0, 0.5, 0.5], ["O", "4i", 0.2513, 0, 0.1607], ["O", "8j", 0.0515, 0.2513, 0.308]], "relaxed_in": "r²SCAN+U (U = 2.3 eV on Co)", "starting_structure": "a calculated one from the Alexandria database"}, "ground_state": {"method": "r²SCAN+U", "program": "dft", "energy_above_hull_meV_per_atom": 10}, "notes_on_the_results": {"notes": ["By their coarse meshes of k-points, the list's energies can be several meV off.", "The runs in the list of orders had another structure, spin state or filling of the orbitals than the ground state, so their energies don't measure the coupling of its spins.", "The polarisation is averaged over about 0.1 eV, and is negative since it favours the minority spin.", "The crystal's relaxation began in space group R-3 with 10 atoms in the primitive cell, and didn't keep that symmetry.", "The crystal lies 10 meV per atom above another structure of this formula, one built by analogy with a form of Nd₂NiCoO₆, in space group P2_1/c.", "The magnetic order is undecided, since the lowest states are too close to rank with confidence. One of them has opposed spins and no net moment, and the values are for another. The pairs that O bridges at over 140° are Co–O–Rh at 3.94 Å (156°) and 3.97 Å (151°).", "This is the lowest state found from 13 collinear starts. The list's distances and energies, per Co or Rh atom, are from rougher runs with fewer k-points, on the structure to which parallel spins first relaxed. With the two compared states relaxed and with the full k-points, the best other state (spins opposed in 1/3 of the Co–Rh pairs at 3.95 Å and 1/3 of Co–Co at 5.51 Å) lies 1.4 meV per Co or Rh atom higher. The list leaves out further states, from +0.3 up.", "Parallel spins gain 23 meV per Co or Rh atom on leaving the crystal's symmetry, under which the electrons share a degenerate level's orbitals equally. That comes from filling some of those orbitals rather than others, together with the distortion, and mostly from the filling if the atoms hardly move.", "The electrons with a U may settle in several states, and this is the lowest that a search found in this cell. The orbitals with a U have less symmetry than the starting structure, and the atoms were free to follow.", "It is a half-metal, with its gap in the majority spin.", "The crystal comes out as a metal with its U, which suits insulators: a U favours moments, and an order of charges or orbitals that would open a gap can be missed.", "The ground state leaves out spin–orbit coupling, which is strong on Rh, and can change or remove the moments, and with them the order and any gap."]}}